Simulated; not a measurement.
{"formula": "ZnSb", "space_group": "Pbca", "property": "the elastic constants, and the bulk, shear and Young's moduli, in a hybrid", "method": {"name": "small strains in a hybrid, starting from the crystal as relaxed in PBE0", "program": "dft", "run_in": "PBE0", "as_run": ["The DFT code strained the relaxed crystal in PBE0. Its stresses are corrected for a coarse k-mesh by runs of r²SCAN."], "in_general": "The crystal is strained slightly along each independent direction, in the hybrid that relaxed it and its own magnetic order. Each cell's atoms are relaxed on a coarse k-mesh, and r²SCAN's change of stress on a fine one corrects for that, except in a magnetic or correlated insulator, or where a strain nearly closes r²SCAN's gap. The moduli are Hill's means at 0 K. The DFT code relaxes the crystal and each strained cell's atoms, and gives the stresses. Our own scripts combine them and fit the constants."}, "notes": ["The DFT code strained the relaxed crystal in PBE0. Its stresses are corrected for a coarse k-mesh by runs of r²SCAN."], "structure": {"cell": {"a": 6.209, "b": 7.772, "c": 8.162}, "sites": [["Zn", "8c", 0.0406, 0.1082, 0.1287], ["Sb", "8c", 0.1413, 0.5817, 0.892]], "relaxed_in": "PBE0", "starting_structure": "a measured one from the Crystallography Open Database"}, "values": {"bulk_modulus_in_GPa": 55, "shear_modulus_in_GPa": 35, "Young's_modulus_in_GPa": 86}, "notes_on_the_results": {"notes": ["Elastic constants in GPa (atoms relaxed under strains of about 1%, x along a and y in the plane of a and b): C₁₁ = 98.6, C₁₂ = 32.6, C₁₃ = 31.6, C₂₂ = 110, C₂₃ = 28.7, C₃₃ = 98.6, C₄₄ = 23.3, C₅₅ = 47.0, C₆₆ = 37.6.", "A polycrystal, by Hill's mean: bulk modulus 54.7 GPa, shear modulus 34.9 GPa, Young's modulus 86.4 GPa, Poisson's ratio 0.24.", "Held at the hybrid's lattice and not its own, and with its atoms relaxed, r²SCAN gives a bulk modulus of 53.6 GPa and a shear modulus of 34.8 GPa."]}, "run_times": {"this_calculation": ["r²SCAN relaxation in a fixed cell for the elastic constants, 7 runs (16 atoms, 144 k-points, 6 steps): 61 s to 2.5 min each on 16 vCPUs, summing to 10 min.", "PBE0 relaxation in a fixed cell for the elastic constants, 6 runs (16 atoms, 16 k-points): from 4.0 min (5 steps) to 8.4 min (7 steps) on 16 vCPUs, summing to 38 min.", "r²SCAN single point for the elastic constants, 6 runs (16 atoms, 16 k-points): 8 to 10 s each on 4 vCPUs (AMD EPYC), summing to 55 s.", "r²SCAN single point for the elastic constants, 6 runs (16 atoms, 144 k-points): 9 to 15 s each on 16 vCPUs (AMD EPYC), summing to 72 s.", "Together these used 13 vCPU-hours."]}}